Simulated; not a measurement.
{"formula": "K3GaF6", "space_group": "R-3", "property": "electric field gradients and quadrupole couplings", "method": {"name": "r²SCAN", "program": "dft", "known_error": "In our tests on 74 crystals, 83 quadrupole couplings of various elements lay typically 10% from the measured ones, and within 25% four times in five, though small ones can be far off."}, "notes": ["The gradients are for atoms at rest. Vzz is the tensor's principal value of largest size. A coupling is the size of eQVzz/h, for the isotope's tabulated quadrupole moment Q (Stone, IAEA, INDC(NDS)-0833, 2021). A site's number counts its element's sites in the structure's order.", "The remaining notes are on the crystal's structure and ground state.", "The gap of a halide in r²SCAN is typically 25 to 35% too narrow, by our tests."], "structure": {"cell": {"a": 6.229, "c": 14.44}, "sites": [["K", "3a", 0, 0, 0], ["K", "6c", 0, 0, 0.259], ["Ga", "3b", 0, 0, 0.5], ["F", "18f", 0.0606, 0.4516, 0.2426]], "relaxed_in": "r²SCAN", "starting_structure": "a calculated one from the Open Quantum Materials Database"}, "values": {"sites": {"K1": {"Vzz_1e21_V_per_m2": 1.6, "asymmetry": 0.0, "isotope": "39K", "quadrupole_coupling_size_MHz": 2.34, "highest_NQR_line_MHz": 1.17}, "K2": {"Vzz_1e21_V_per_m2": 1.13, "asymmetry": 0.0, "isotope": "39K", "quadrupole_coupling_size_MHz": 1.65, "highest_NQR_line_MHz": 0.825}, "Ga": {"Vzz_1e21_V_per_m2": 0.069, "asymmetry": 0.0, "Vzz_axis": "along c", "isotope": "69Ga", "quadrupole_coupling_size_MHz": 0.283, "highest_NQR_line_MHz": 0.142}, "F": {"Vzz_1e21_V_per_m2": 7.82, "asymmetry": 0.1}}}, "ground_state": {"method": "r²SCAN", "program": "dft", "energy_above_hull_meV_per_atom": 0, "magnetic_order": "none"}, "notes_on_the_results": {"notes": ["By Löwdin's projections, Ga's p orbital along the axis of Vzz holds 0.39 electrons, and the two across it 0.38 each on average. These counts move charge from anions to cations, so they compare only between sites with like neighbours, and to about 0.03 electron. In our tests an imbalance of under 0.2 electron followed the gradient poorly."]}, "run_times": {"this_property": ["r²SCAN single point with electric field gradients (10 atoms, 6×6×6 k-mesh): 15 s on 4 vCPUs (Intel Xeon).", "r²SCAN single point (10 atoms, 6×6×6 k-mesh): 11 s on 4 vCPUs (Intel Xeon).", "Together these used 1.7 vCPU-minutes."]}}